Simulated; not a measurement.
{"formula": "Sr2CrNbO6", "space_group": "Fm-3m", "property": "lattice thermal conductivity", "of": {"temperature_K": 300}, "method": {"name": "harmonic phonons by finite displacements in r²SCAN+U", "program": "Our DFT code for the forces and phonopy 4.13 for the interpolation, with our own scripts for the force constants and sums", "known_error": "In our tests of r²SCAN, 11 of 136 crystals with a measured structure had an imaginary mode, and in 7 crystals whose lowest mode was at 20i to 73i cm⁻¹, VASP's lay within 9 cm⁻¹ of it."}, "notes": ["Its magnetic state has less symmetry than its space group, as has any distortion that comes with it, which can split modes, and where it makes two kinds of one named point, the softer is listed.", "The remaining notes are on the crystal's structure and ground state.", "In our tests on oxides, the gap in r²SCAN with a U missed measured ones by 0.5 eV on average, and was about as often too wide as too narrow.", "r²SCAN+U can choose the wrong magnetic order, or give one to a crystal that really has none."], "caution": "Some of these results are doubtful; see the notes after them.", "structure": {"cell": {"a": 7.889}, "sites": [["Sr", "8c", 0.25, 0.25, 0.25], ["Cr", "4a", 0, 0, 0], ["Nb", "4b", 0.5, 0.5, 0.5], ["O", "24e", 0.2496, 0, 0]], "relaxed_in": "r²SCAN+U (U = 1 eV on Cr)", "starting_structure": "a calculated one from the Materials Project"}, "values": {"conductivity_W_per_m_K": null}, "ground_state": {"method": "r²SCAN+U", "program": "our DFT code", "energy_above_hull_meV_per_atom": 0, "magnetic_order": "antiferromagnetic"}, "notes_on_the_results": {"notes": ["No conductivity was calculated, since the Boltzmann equation needs every phonon to be real.", "There are imaginary modes at 3 of the 4 wavevectors that were calculated. The lowest calculated mode is 89i cm⁻¹ at Γ. It has 100% of its kinetic energy on O. O moves furthest. So the crystal would distort at 0 K, unless zero-point motion prevents it. Heat can make such a structure stable, which harmonic phonons can't show."]}, "run_times": {"this_property": ["Our DFT code, r²SCAN+U single point (20 atoms, 108 k-points, spin-polarised): 41 s on 4 vCPUs (AMD EPYC).", "Our DFT code, r²SCAN+U single point, 29 runs (spin-polarised): from 23 s (20 atoms, 108 k-points) to 76 s (40 atoms, 54 k-points) on 16 vCPUs (AMD EPYC), summing to 23 min.", "Our DFT code, PBEsol+U single point, 2 runs (20 atoms, spin-polarised): 12 s (36 k-points) and 17 s (150 k-points) on 4 vCPUs (AMD EPYC).", "Our DFT code, PBEsol+U relaxation (20 atoms, 36 k-points, spin-polarised, 5 steps): 19 s on 4 vCPUs (AMD EPYC).", "Our DFT code, PBEsol+U single point with band energies (20 atoms, 150 k-points, bands at 50 k-points, spin-polarised): 18 s on 16 vCPUs (AMD EPYC).", "Our DFT code, PBEsol+U single point with band energies (20 atoms, 150 k-points, bands at 16 k-points, spin-polarised): 24 s on 4 vCPUs (AMD EPYC).", "Our DFT code, PBEsol+U DFPT permittivity and Born charges with their ground state (20 atoms, 64 k-points, further k-points of its own for the field's response, spin-polarised): 36 s on 16 vCPUs (AMD EPYC).", "phonopy, phonon spectrum and thermal properties from given force constants (10 atoms): 3 s on 4 vCPUs (AMD EPYC).", "phonopy, phonon density of states from given force constants (10 atoms): 3 s on 4 vCPUs (AMD EPYC).", "Together these used 6.6 vCPU-hours."]}}